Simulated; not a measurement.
{"material": "amorphous SiO₂/largely crystalline HfO₂ with an oxide layer of 50% Be and 50% Ho, at 10.9×10¹⁴ cations/cm²", "family": "thinner and thicker dipole layers between amorphous silica and largely crystalline hafnia", "design": {"dopant": "Ho", "codopant": "Be", "share": 50, "cations": 12}, "added_cations_1e14_per_cm2": {"Be": 5.44, "Ho": 5.44}, "method": "Learned potentials made this structure. NEP89 quenched the two films, and PET-MAD relaxed them, and then, with every mass set to 25 u, melted the middle of the stack at 5000 K, held it at 3200 K for 4.5 ps, cooled it to 1400 K in 9 ps and then to 100 K, and relaxed it. r²SCAN in our DFT code at 500 eV (PAW, Γ point, dipole correction) then relaxed it for up to 12 steps, towards 0.12 eV/Å. Atoms tagged 0 stayed where the potentials put them, and those tagged 2 moved as one body. The undoped stacks' and crystalline oxides' values were calculated beforehand in our DFT code, with the same PAW files. A threshold shift is the vacuum step of a blank, which is the same stack with a layer of HfO₂, less this stack's. The learned potential is poor for open 4f shells, so it melted Y in place of Ho, and only the DFT relaxation tells the two apart. There Ho is trivalent, with its 4f electrons held in the core, so their levels are left out of the gap. The blank's layer has as many cations as this one. What HSE06 adds to the blank is taken from a blank with eight. No cell was tested for whether bonds still join the silica to the hafnia.", "check_against_measurements": "At this dose the method failed its check. With La, Al and Y, mean shifts from the blank were 0.37 V off, where predicting no shift gives 0.29, though the three came out in the measured order. From the stack with no layer, which wasn't the check's zero, they were 0.20 V off. The measured values were interpolated or scaled from other doses, and the other elements and quantities are unchecked at this one. No measured shift was compared for Be. No measured shift was compared for Ho.", "limits": "There is no silicon channel, gate metal or fixed charge, and the layer was put at the interface by hand. The potentials have no explicit long-range electrostatics. PET-MAD's energies favour large dipoles more than r²SCAN's do, so it probably exaggerates differences between layers. The slab's free faces can set its gap. The melt's height is fixed by an assumed volume for each oxide, which the added thickness mostly repeats.", "note": "This is one small glass. Its step scatters from glass to glass by 0.6 to 1.2 V, depending on the layer, so only the mean of many is a prediction. A state's shares are as our DFT code divides it among the atoms, and another division would give other shares.", "caution": "Some of these results are doubtful; see the notes after them.", "zero_of_the_shifts": "The blank only adds HfO₂ to HfO₂, which should shift nothing, yet its vacuum step lies 0.41 ± 0.05 V from that of the stack with no layer, for an unknown cause. So the zero of these shifts is unsure by about that much, and those from the blank were mostly more negative than the measured ones. This layer's mean shift is negative from the blank and positive from the stack with no layer, so the calculation doesn't show which way it moves a threshold.", "threshold_shift_of_all_cells_V": {"mean": -0.375, "standard_error": 0.075, "cells": 128, "mean_from_the_stack_with_no_layer": 0.035}, "r2SCAN": {"vacuum_step_hafnia_less_silica_eV": -1.761, "slab_gap_eV": 3.689, "highest_filled_state_shares": {"O": 0.94, "Si": 0.02, "Hf": 0.04, "Be": 0.0, "Ho": 0.01}, "lowest_empty_state_shares": {"O": 0.4, "Si": 0.0, "Hf": 0.59, "Be": 0.0, "Ho": 0.01}, "threshold_shift_V": 0.75, "largest_force_left_eV_per_angstrom": 0.086, "dopants": {"Be": {"effective_coordination_number": 3.06, "oxygen_bond_angstrom": 1.562, "share_of_its_oxygens_on_Si": 0.44, "share_of_its_oxygens_on_Hf": 0.38}, "Ho": {"effective_coordination_number": 5.15, "oxygen_bond_angstrom": 2.249, "share_of_its_oxygens_on_Si": 0.59, "share_of_its_oxygens_on_Hf": 0.52}}, "Si_O_Si_bridges": 38, "oxygens_on_one_Si": 20, "O_O_bonds": 0}, "structure_from_the_learned_potentials": {"cell_angstrom": [10.5, 10.5, 29.0], "elements": "O O Si O O O O O O Si Si O Si Si Si O O O Si O O O Si O O O Si Si O O Si O O O Si O Si O O Si O O O O O Si O Si O Si Si O O Si Si Si O O O O O Si O O O O Si Si O O O O Hf O O Hf Hf O O Hf O O O Hf O O O O O O O O O Hf O O O Hf Hf O O Hf O Hf O O Hf O Hf O Hf O O O Hf O Hf Hf O O O O O Hf Hf O Hf Hf Hf Hf O O O O O O Hf O O O O Hf O O Be O Ho O Ho O Ho O O O O Be Ho Be Ho O Be O O O O Be O O Ho Be O", "tags": "011110111000001011111011111000010110111000100010011000110110111011010101211221211111222112112222112221111222212121111222221121121111112211222222111111111111111111111111111", "positions_angstrom": [[4.499, 5.243, 7.852], [2.119, 2.598, 9.399], [7.219, 1.614, 13.494], [0.555, 8.2, 13.517], [2.434, 7.84, 11.78], [5.368, 9.921, 7.682], [6.602, 0.979, 12.068], [9.941, 3.264, 9.317], [4.268, 3.527, 14.33], [0.792, 3.009, 8.503], [7.914, 2.068, 6.228], [8.447, 5.785, 8.362], [2.76, 0.124, 5.488], [0.438, 2.083, 5.718], [7.6, 6.182, 9.721], [2.792, 8.955, 5.074], [2.973, 2.058, 11.724], [7.26, 7.716, 9.898], [8.295, 5.046, 15.009], [8.537, 5.747, 10.988], [0.488, 6.032, 12.017], [0.823, 3.657, 5.333], [4.094, 7.525, 11.521], [6.42, 0.651, 9.653], [0.977, 0.475, 12.685], [7.633, 2.879, 10.542], [9.53, 5.337, 12.159], [3.788, 9.513, 7.875], [1.086, 4.467, 7.784], [6.609, 2.054, 5.223], [2.963, 7.455, 5.905], [4.257, 6.974, 10.0], [4.731, 3.863, 5.598], [0.509, 7.295, 16.001], [4.661, 5.498, 9.455], [4.02, 1.155, 5.069], [3.37, 2.947, 10.414], [8.99, 5.618, 13.653], [4.419, 6.336, 15.4], [8.201, 5.135, 6.904], [9.337, 1.757, 5.475], [6.716, 5.608, 6.336], [9.784, 1.337, 10.922], [8.079, 3.522, 6.932], [2.84, 0.066, 7.107], [6.01, 0.874, 8.098], [6.234, 5.26, 9.77], [5.057, 2.26, 5.756], [9.622, 5.495, 6.134], [9.253, 2.824, 10.693], [6.378, 1.884, 10.711], [3.342, 8.028, 7.382], [1.396, 0.926, 5.028], [5.08, 5.308, 6.323], [1.439, 7.036, 12.838], [4.015, 3.002, 15.89], [7.493, 1.018, 7.419], [9.558, 9.255, 15.616], [4.587, 6.495, 12.623], [1.676, 6.366, 5.922], [3.599, 4.542, 10.278], [0.465, 8.608, 15.073], [9.778, 3.727, 11.95], [4.261, 6.503, 5.525], [3.301, 9.796, 9.394], [2.683, 3.859, 16.37], [0.707, 5.04, 6.272], [9.889, 0.482, 12.312], [0.707, 1.94, 7.3], [4.955, 2.492, 10.286], [5.08, 1.998, 7.368], [2.801, 8.174, 17.413], [9.028, 4.68, 22.433], [5.454, 10.173, 20.412], [4.807, 10.188, 17.97], [3.777, 2.094, 23.539], [7.277, 2.094, 23.541], [5.449, 7.458, 19.627], [5.526, 6.043, 23.914], [6.351, 9.185, 18.803], [8.933, 1.498, 13.401], [6.878, 7.461, 16.149], [7.19, 4.595, 18.407], [8.869, 7.721, 16.982], [0.273, 8.817, 22.157], [9.029, 3.238, 23.963], [3.776, 8.816, 22.154], [3.802, 5.148, 18.328], [5.683, 2.09, 19.857], [3.781, 6.094, 21.955], [7.814, 7.607, 18.768], [9.298, 2.654, 19.83], [7.271, 8.815, 22.156], [9.021, 9.929, 22.44], [7.275, 6.096, 21.955], [9.022, 0.794, 23.913], [2.061, 4.892, 20.303], [0.412, 6.139, 19.756], [5.524, 9.932, 22.444], [7.281, 3.566, 22.147], [2.026, 3.236, 23.957], [1.477, 9.012, 18.791], [7.582, 9.611, 17.143], [2.182, 3.638, 18.556], [3.775, 2.412, 18.272], [0.277, 6.097, 21.954], [5.529, 4.682, 22.432], [5.525, 0.798, 23.92], [0.273, 7.339, 23.544], [8.828, 5.786, 16.364], [3.775, 7.34, 23.543], [2.138, 2.232, 20.11], [9.021, 8.484, 23.968], [5.441, 4.933, 20.325], [6.637, 9.258, 15.108], [2.193, 10.077, 20.359], [7.195, 6.036, 19.802], [0.275, 2.093, 23.537], [2.024, 6.04, 23.91], [3.779, 3.564, 22.145], [2.025, 0.794, 23.91], [0.273, 0.846, 21.954], [10.373, 7.68, 18.557], [5.421, 3.614, 18.601], [7.271, 7.34, 23.545], [10.35, 10.334, 18.754], [0.271, 1.47, 19.862], [2.024, 9.928, 22.438], [3.458, 9.935, 16.435], [3.801, 6.379, 19.914], [0.464, 2.178, 14.919], [0.757, 5.11, 18.062], [7.617, 0.21, 19.345], [1.591, 9.75, 15.411], [3.782, 0.846, 21.956], [2.025, 8.483, 23.966], [3.763, 0.878, 19.64], [9.078, 9.668, 12.077], [7.272, 0.846, 21.957], [0.277, 3.566, 22.143], [5.522, 8.487, 23.972], [2.029, 4.68, 22.432], [9.025, 6.042, 23.912], [5.527, 3.24, 23.958], [8.155, 0.406, 17.879], [6.796, 0.736, 14.72], [0.278, 0.789, 16.629], [2.32, 6.276, 13.975], [2.434, 6.164, 16.36], [6.658, 5.155, 14.876], [2.236, 2.165, 13.807], [2.07, 7.426, 19.975], [6.77, 3.122, 13.387], [0.652, 2.471, 17.986], [2.262, 0.239, 17.938], [5.941, 6.38, 15.548], [2.768, 10.186, 11.304], [3.914, 6.306, 13.96], [7.049, 9.134, 11.469], [4.698, 9.254, 15.113], [6.694, 0.978, 20.35], [3.44, 1.455, 15.575], [6.982, 8.448, 13.442], [8.796, 1.549, 17.146], [4.655, 9.044, 11.66], [9.563, 2.503, 14.516], [9.077, 5.385, 20.231], [8.778, 3.536, 15.293], [9.167, 3.599, 17.791], [5.814, 3.939, 14.231], [5.444, 3.251, 16.598]]}, "structure_after_r2SCAN": {"cell_angstrom": [10.5, 10.5, 29.0], "elements": "O O Si O O O O O O Si Si O Si Si Si O O O Si O O O Si O O O Si Si O O Si O O O Si O Si O O Si O O O O O Si O Si O Si Si O O Si Si Si O O O O O Si O O O O Si Si O O O O Hf O O Hf Hf O O Hf O O O Hf O O O O O O O O O Hf O O O Hf Hf O O Hf O Hf O O Hf O Hf O Hf O O O Hf O Hf Hf O O O O O Hf Hf O Hf Hf Hf Hf O O O O O O Hf O O O O Hf O O Be O Ho O Ho O Ho O O O O Be Ho Be Ho O Be O O O O Be O O Ho Be O", "tags": "011110111000001011111011111000010110111000100010011000110110111011010101211221211111222112112222112221111222212121111222221121121111112211222222111111111111111111111111111", "positions_angstrom": [[4.499, 5.243, 7.852], [2.103, 2.576, 9.401], [7.124, 1.5, 13.5], [0.379, 8.125, 13.556], [2.33, 7.803, 11.826], [5.368, 9.921, 7.682], [6.541, 0.873, 12.063], [9.945, 3.247, 9.342], [4.099, 3.372, 14.354], [0.792, 3.009, 8.503], [7.914, 2.068, 6.228], [8.447, 5.785, 8.362], [2.76, 0.124, 5.488], [0.438, 2.083, 5.718], [7.578, 6.152, 9.719], [2.792, 8.955, 5.074], [2.9, 1.992, 11.734], [7.217, 7.678, 9.918], [8.137, 4.904, 15.028], [8.484, 5.689, 10.999], [0.391, 5.97, 12.07], [0.823, 3.657, 5.333], [3.995, 7.466, 11.577], [6.415, 0.618, 9.645], [0.905, 0.371, 12.701], [7.614, 2.806, 10.568], [9.434, 5.269, 12.199], [3.788, 9.513, 7.875], [1.086, 4.467, 7.784], [6.609, 2.054, 5.223], [2.963, 7.455, 5.905], [4.202, 6.915, 10.061], [4.731, 3.863, 5.598], [0.324, 7.138, 16.036], [4.641, 5.464, 9.465], [4.02, 1.155, 5.069], [3.34, 2.887, 10.436], [8.84, 5.514, 13.684], [4.258, 6.191, 15.467], [8.201, 5.135, 6.904], [9.337, 1.757, 5.475], [6.716, 5.608, 6.336], [9.784, 1.294, 10.932], [8.079, 3.522, 6.932], [2.84, 0.066, 7.107], [6.01, 0.874, 8.098], [6.216, 5.226, 9.765], [5.057, 2.26, 5.756], [9.622, 5.495, 6.134], [9.237, 2.775, 10.7], [6.352, 1.82, 10.73], [3.342, 8.028, 7.382], [1.396, 0.926, 5.028], [5.08, 5.308, 6.323], [1.317, 7.007, 12.877], [3.813, 2.863, 15.911], [7.493, 1.018, 7.419], [9.342, 9.101, 15.656], [4.46, 6.443, 12.696], [1.676, 6.366, 5.922], [3.604, 4.478, 10.281], [0.257, 8.462, 15.128], [9.715, 3.666, 11.987], [4.261, 6.503, 5.525], [3.307, 9.788, 9.396], [2.484, 3.722, 16.389], [0.707, 5.04, 6.272], [9.82, 0.4, 12.296], [0.707, 1.94, 7.3], [4.914, 2.403, 10.334], [5.08, 1.998, 7.368], [2.599, 8.009, 17.444], [8.745, 4.511, 22.466], [5.206, 10.002, 20.448], [4.57, 10.031, 18.022], [3.493, 1.924, 23.572], [6.993, 1.925, 23.574], [5.193, 7.298, 19.664], [5.242, 5.874, 23.947], [6.116, 9.022, 18.836], [8.836, 1.406, 13.382], [6.712, 7.327, 16.123], [6.954, 4.404, 18.456], [8.656, 7.562, 17.024], [-0.011, 8.648, 22.19], [8.746, 3.069, 23.996], [3.493, 8.647, 22.187], [3.542, 4.999, 18.359], [5.433, 1.912, 19.897], [3.497, 5.925, 21.988], [7.554, 7.422, 18.787], [9.089, 2.51, 19.84], [6.987, 8.646, 22.189], [8.738, 9.76, 22.474], [6.991, 5.927, 21.988], [8.738, 0.625, 23.946], [1.799, 4.724, 20.337], [0.15, 5.962, 19.784], [5.241, 9.763, 22.476], [6.998, 3.397, 22.18], [1.742, 3.066, 23.99], [1.233, 8.836, 18.79], [7.372, 9.459, 17.202], [1.926, 3.48, 18.585], [3.527, 2.259, 18.322], [-0.007, 5.928, 21.987], [5.246, 4.513, 22.465], [5.242, 0.628, 23.953], [-0.01, 7.17, 23.576], [8.623, 5.622, 16.413], [3.492, 7.171, 23.576], [1.873, 2.066, 20.136], [8.737, 8.315, 24.001], [5.17, 4.768, 20.355], [6.496, 9.153, 15.122], [1.899, 9.91, 20.379], [6.936, 5.86, 19.828], [-0.009, 1.924, 23.57], [1.741, 5.871, 23.943], [3.495, 3.395, 22.178], [1.741, 0.625, 23.943], [-0.011, 0.676, 21.987], [10.113, 7.519, 18.614], [5.171, 3.445, 18.651], [6.988, 7.171, 23.578], [10.099, 10.169, 18.708], [0.025, 1.283, 19.869], [1.741, 9.758, 22.471], [3.258, 9.777, 16.469], [3.543, 6.222, 19.947], [0.34, 2.049, 14.924], [0.481, 4.932, 18.102], [7.399, 0.026, 19.42], [1.372, 9.605, 15.493], [3.499, 0.676, 21.989], [1.741, 8.314, 23.999], [3.499, 0.712, 19.66], [8.998, 9.602, 12.021], [6.989, 0.677, 21.99], [-0.007, 3.396, 22.176], [5.238, 8.318, 24.005], [1.745, 4.51, 22.465], [8.742, 5.873, 23.945], [5.244, 3.071, 23.991], [7.995, 0.224, 17.964], [6.71, 0.624, 14.733], [0.064, 0.662, 16.63], [2.187, 6.266, 14.034], [2.264, 6.017, 16.383], [6.495, 4.996, 14.905], [2.109, 2.0, 13.816], [1.81, 7.257, 19.988], [6.609, 2.988, 13.394], [0.421, 2.299, 17.994], [2.036, 0.083, 17.968], [5.781, 6.225, 15.574], [2.728, 10.14, 11.289], [3.769, 6.255, 14.024], [6.973, 9.075, 11.484], [4.548, 9.15, 15.163], [6.42, 0.782, 20.39], [3.247, 1.308, 15.603], [6.867, 8.389, 13.441], [8.577, 1.388, 17.185], [4.558, 8.989, 11.699], [9.46, 2.408, 14.49], [8.807, 5.237, 20.267], [8.644, 3.398, 15.29], [8.936, 3.43, 17.817], [5.647, 3.786, 14.254], [5.225, 3.096, 16.651]]}, "notes_on_the_results": {"known_limit": "Where our DFT code holds a lanthanide's 4f shell in the core, it uses pslibrary's PAW files with an added f projector. That projector was set by agreement with VASP, so a repeat in VASP isn't wholly independent. "}, "run_times": ["melt and quench of 2 cells with the learned potential PET-MAD, 64 runs (171 atoms): 2,297 to 5,352 s each on 4 vCPUs (AMD EPYC, Intel Xeon).", "r²SCAN relaxation in our DFT code, 128 runs (171 atoms): 134 to 730 s each on 16 vCPUs (AMD EPYC, Intel Xeon).", "HSE06 single point in our DFT code, 4 runs (171 atoms): 404 to 484 s each on 16 vCPUs (AMD EPYC)."]}